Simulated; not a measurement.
{"formula": "Ba2VO4", "space_group": "Pnma", "property": "band gap", "method": {"name": "HSE06, without phonons or spin–orbit coupling", "program": "dft", "known_error": "In our tests on seven magnetic oxides of Ti or V, HSE06's gap was 0.9 to 2.2 eV wider than the measured one."}, "notes": ["The least direct gap is taken within one spin.", "HSE06's band edges were sought on its k-mesh, at points where the ground state's bands lie at or near their edges, and where its own levels pointed to a narrower gap. So a place that symmetry doesn't fix is usually taken from those bands, and is only rough.", "Excitations within a partly filled d shell can absorb light far below this gap.", "Coordinates of k are in the reciprocal axes of the conventional cell.", "The remaining notes are on the crystal's structure and ground state.", "r²SCAN+U can choose the wrong magnetic order, or give one to a crystal that really has none.", "A U can give moments to a compound with one d electron that really has none, as it does the metal SrVO₃, and VO₂, whose ions really pair."], "caution": "The crystal's structure or ground state is in some doubt; see the notes after the results.", "values": {"band_gap_eV": 2.51, "gap_type": "indirect", "valence_top_at": "near k = (0.49, 0.33, 0)", "conduction_bottom_at": "Γ", "least_direct_gap_eV": 2.55, "least_direct_gap_at": "Γ", "sizes_of_the_largest_moments_within_atomic_spheres_μB": {"V": 0.7}}, "structure": {"cell": {"a": 7.691, "b": 5.982, "c": 10.444}, "sites": [["Ba", "4c", 0.0007, 0.25, 0.1958], ["Ba", "4c", 0.152, 0.25, 0.5735], ["V", "4c", 0.2175, 0.25, 0.9209], ["O", "4c", 0.3225, 0.25, 0.0767], ["O", "4c", 0.4867, 0.25, 0.589], ["O", "8d", 0.2033, 0.0031, 0.3539]], "relaxed_in": "r²SCAN+U (U = 1 eV on V)", "starting_structure": "a guess, made by putting other elements into another crystal's structure, and relaxing or resizing it with learned potentials"}, "ground_state": {"method": "r²SCAN+U", "program": "dft", "energy_above_hull_meV_per_atom": 6, "band_gap_eV": 0.98, "magnetic_order": "ferromagnetic", "kind_of_order_is_decided_in_this_method": false}, "notes_on_the_results": {"notes": ["Both edges belong to the majority spin.", "The remaining notes are on the crystal's structure and ground state.", "The crystal lies 6 meV per atom above another structure of this formula, one from the Materials Project in space group P2_1/c.", "The lowest calculated mixture of competing phases rests on the fitted energy of V, with which that metal's compounds are usually off by 0.1 eV for each of its atoms, and seldom by over 0.3. Alloys and other metal-rich compounds of V are left out in r²SCAN+U, and one of them might lower the mixture.", "The magnetic order is undecided, since the lowest states are too close to rank with confidence.", "The gap depends on the order: in r²SCAN+U and on the same k-points, another state, with opposed spins and no net moment, has a gap that is 0.12 eV wider."]}, "run_times": {"this_property": ["HSE06 single point with band energies (28 atoms, 18 k-points, bands at 9 k-points, spin-polarised): 2.4 min on 16 vCPUs (AMD EPYC)."]}}